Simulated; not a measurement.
{"title": "HF replacing OH on (*O)₃Si(OH), with MeOH as the proton's relay, on α-cristobalite SiO₂(101) with 4.9 single silanols per nm²", "sort": "exchange of an end group", "process": "chemical etching, by neutral molecules or atoms in a vacuum, with no ions, light or solvent", "equation": "(*O)₃Si(OH) + HF(g) + MeOH(g) → (*O)₃SiF + CH₃OH(g) + H₂O(g)", "notation": "A star marks an atom that is bound to the rest of the solid, a dot a dangling bond, and (g) one molecule or atom in the gas.", "surface": "α-cristobalite SiO₂(101) with 4.9 single silanols per nm².", "molecules": ["HF, hydrogen fluoride", "MeOH, methanol"], "series": [{"series": "A molecule breaks one of a surface atom's bonds (the etchant: HF; the surface: α-cristobalite SiO₂(101) with 4.9 single silanols per nm²; the site: 1; the bond: to OH; the atom's end groups: (OH); the atom's bonds to the solid: 3)", "what_changes": "the proton's relay", "here": "MeOH"}, {"series": "A molecule breaks one of a surface atom's bonds (the etchant: HF; the proton's relay: MeOH; the atom's end groups: (OH); the atom's bonds to the solid: 3; the kind of bond: an end group's)", "what_changes": "the surface and its site", "here": "α-cristobalite SiO₂(101) with 4.9 single silanols per nm²; site 1; (*O)₃Si(OH); bond to OH"}], "method": {"slab": "The slab was cut from the bulk crystal, with two sheets of tetrahedra. Its lowest layers are held at the bulk's places, and their cut bonds are capped with H. Its top was annealed with the learned potential PET-MAD-S 1.6, and r²SCAN+rVV10 then chose among several forms. For this record DFT relaxed all but the 40 held atoms of the slab's 112 (Si₃₂H₁₆O₆₄), in a periodic cell of 12.86 by 12.86 Å at 99° (1.63 nm²) that is 25 Å high.", "dft": "Plane-wave PAW DFT, with a cutoff of 570 eV (around which the plane waves fade out), the Γ point alone, Gaussian smearing of 0.01 eV and a dipole correction. Each gas is one molecule in a box, at the same cutoff. Structures were converged on r²SCAN+rVV10's own forces, to 0.03 eV/Å unless a doubt says otherwise, by our optimiser, in which a learned potential only chooses the next point. Each energy is then a single point with a search for lower electronic states, magnetic ones included. The values in HSE06-D3(BJ), rev-vdW-DF2, RPBE and ωB97M-V are such single points on r²SCAN+rVV10's structures, and not those methods' own minima or saddles. RPBE has no dispersion term, so can put a state that dispersion binds, as it does a large adsorbed molecule, far too high.", "search": "Paths were searched with the potential PET-MAD (PET-MAD-S 1.6, learned from r²SCAN without spin), with D3(BJ) added. From 1 choice of reacting atoms it relaxed 179 poses with the bonds half made, tried to climb from 26 of them to saddles, and drove the bonds from 16 other starts, and found 36 paths, repeats included. 7 of the lowest paths were then tried in DFT. The record gives one that runs downhill from the gas if there is one, and otherwise the lowest, preferring those without side reactions. Each saddle has a negative curvature in DFT, and was followed down on both sides. A lower path, or another reaction altogether, may exist. Any barrier between the gas and the path's start wasn't searched for in DFT. Beside those counts, a second search from 40 new starts, with another learned potential, offered DFT two further paths. The lowest product was also sought by a second search, from new starts. Adsorbed forms were then sought again, by 236 relaxations on PET-MAD, this time also keeping those in which a proton passes to a base. DFT relaxed none of the new forms.", "clusters": "A value “on a cluster” is the slab's in ωB97M-V, plus the named method's less ωB97M-V's on CH9FO5Si, which is cut from each structure around the reacting atoms, with H on its 3 cut bonds. A gas is its own cluster. Those runs are the DFT code's, all-electron and scalar-relativistic, with the functionals in x2c-TZVPPall with added diffuse functions, and with no counterpoise correction. CCSD(T) is on restricted Hartree–Fock orbitals, with a frozen core and frozen natural orbitals, in x2c-TZVPPall, and MP2 adds the step to x2c-QZVPPall with diffuse functions, without extrapolating. Whatever the cluster leaves out, such as most of a molecule's binding by dispersion, stays the hybrid's. As a test of the cut, the change from r²SCAN+rVV10 to ωB97M-V in the barrier differs by 0.03 eV between cluster and slab, or 4% of that value.", "zero_point_terms": "They are harmonic, from the vibrations of 14 atoms at and around the reacting bonds, with all the others held.", "warnings": "The optimiser's points go through the program's interface for dynamics, which can warn of a trajectory's energy whenever the search jumps to an unrelated structure. A real change of electronic state at a given structure shows against its single point, and is then listed as a doubt."}, "known_errors": ["Where 17 saddles from the same search were set against experiments, mostly for small molecules on silicon and metals, r²SCAN+rVV10's energy from the gas was off by 0.38 eV on average (70% of their mean size), and too low in 16. Against seven measured activation energies of eliminations from silanes, halodisilanes and germanes in the gas, r²SCAN+rVV10 with zero-point terms was off by 0.18 eV on average (8%), and missed our mark on the changes between like reactions (0.28 eV off, or about 100% of their mean size). On those molecules ωB97M-V (7%) and CCSD(T) (5%) met our marks. The highest step of one atom's removal didn't predict the measured activation energies of eight whole etches of Si and SiO₂, and missed our mark. Three of those, all by halogens or their atoms, had a stage for which no path to a stable product was found, and the other five were off by 0.8 eV on average (about 80%).", "In a random 44 steps with a whole barrier, a harder search from another seed moved that by a mean 0.04 eV (3%), and lowered no highest saddle by over 0.05 eV, but in two it found only a barrier 0.3 or 0.5 eV (5 or 48%) higher. Of eight with a partial or stray path, it lowered one by 1.05 eV (75% of those barriers' mean). Of 11 with no barrier, it gave a saddle in one. ", "Energies are electronic ones, extrapolated to no smearing, with no zero-point, thermal or entropy terms and no spin–orbit coupling. They hold for this slab and coverage, and the slab's size wasn't varied for this case.", "A lower adsorbed form may still lie nearby. "], "reacting_bonds": {"mechanism_searched": "The reacting Si atom gains F, and the O atom from which it parts gains H. The proton goes by way of MeOH, which takes it and gives up one of its own.", "site_and_mechanism": "by a relay", "bonds_to_form": ["Si81–F113", "O116–H114", "O105–H120"], "bonds_to_break": ["F113–H114", "O116–H120", "Si81–O105"]}, "outcome": "Two saddles were found on the path. The step's largest rise is from the path's end to the products apart.", "values": [{"quantity": "barrier", "definition": "The energy of saddle 1 less that of the adsorbed complex. It's the path's largest rise from a minimum to a later saddle. The path itself starts 0.11 eV above the latter, and no barrier between those two was calculated.", "eV": {"r²SCAN+rVV10": 0.9, "CCSD(T) on a cluster": 1.04, "HSE06-D3(BJ)": 1.01, "rev-vdW-DF2": 0.89, "RPBE": 1.07, "ωB97M-V": 0.97}, "agreement": "The slab's 4 methods with dispersion span 0.12 eV, or 13% of r²SCAN+rVV10's value.", "zero_point_term_to_add_eV": {"r²SCAN+rVV10": 0.0}}, {"quantity": "saddle's energy from the gas", "definition": "The energy of saddle 1 less that of the reactants apart. It's negative where the saddle lies below the gas's level.", "eV": {"r²SCAN+rVV10": -0.56, "CCSD(T) on a cluster": -0.24, "HSE06-D3(BJ)": -0.35, "rev-vdW-DF2": -0.45, "RPBE": 0.4, "ωB97M-V": -0.36}, "agreement": "The slab's 4 methods with dispersion agree on the sign, and span 0.21 eV, or 38% of r²SCAN+rVV10's value. RPBE, without dispersion, has the opposite sign to r²SCAN+rVV10.", "zero_point_term_to_add_eV": {"r²SCAN+rVV10": 0.15}}, {"quantity": "reverse barrier", "definition": "The energy of saddle 1 less that of the path's end. It's the largest such rise on the way back from the path's end.", "eV": {"r²SCAN+rVV10": 0.91, "CCSD(T) on a cluster": 1.11, "HSE06-D3(BJ)": 1.02, "rev-vdW-DF2": 0.89, "RPBE": 1.3, "ωB97M-V": 0.98}, "agreement": "The slab's 4 methods with dispersion span 0.13 eV, or 14% of r²SCAN+rVV10's value.", "zero_point_term_to_add_eV": {"r²SCAN+rVV10": -0.03}}, {"quantity": "largest rise", "definition": "Each method's own largest rise from one state to a later one, between the reactants and the products, among the states that it calculated. In r²SCAN+rVV10 it's from the path's end to the products apart.", "eV": {"r²SCAN+rVV10": 1.13, "CCSD(T) on a cluster": 1.04, "HSE06-D3(BJ)": 1.06, "rev-vdW-DF2": 1.04, "RPBE": 1.07, "ωB97M-V": 1.03}, "agreement": "The slab's 4 methods with dispersion span 0.10 eV, or 9% of r²SCAN+rVV10's value.", "zero_point_term_to_add_eV": {"r²SCAN+rVV10": -0.17}}, {"quantity": "adsorption energy", "definition": "The energy of the adsorbed complex less that of the reactants apart. It's negative where the gas binds, before it reacts. Only places near the reacting sites were searched.", "eV": {"r²SCAN+rVV10": -1.46, "CCSD(T) on a cluster": -1.28, "HSE06-D3(BJ)": -1.36, "rev-vdW-DF2": -1.33, "RPBE": -0.67, "ωB97M-V": -1.32}, "agreement": "The slab's 4 methods with dispersion agree on the sign, and span 0.14 eV, or 10% of r²SCAN+rVV10's value. RPBE, without dispersion, has the same sign as r²SCAN+rVV10.", "zero_point_term_to_add_eV": {"r²SCAN+rVV10": 0.15}}, {"quantity": "reaction energy", "definition": "The energy of the products apart less that of the reactants apart. It's negative where the step releases energy. The surface after was relaxed from this path's end, and may not be in its lowest form.", "eV": {"r²SCAN+rVV10": -0.34, "CCSD(T) on a cluster": -0.33, "HSE06-D3(BJ)": -0.32, "rev-vdW-DF2": -0.3, "RPBE": -0.43, "ωB97M-V": -0.31}, "agreement": "The slab's 4 methods with dispersion agree on the sign, and span 0.04 eV, or 12% of r²SCAN+rVV10's value. RPBE, without dispersion, has the same sign as r²SCAN+rVV10.", "zero_point_term_to_add_eV": {"r²SCAN+rVV10": 0.01}}, {"quantity": "reaction energy before anything leaves", "definition": "The energy of the path's end less that of the reactants apart.", "eV": {"r²SCAN+rVV10": -1.47, "CCSD(T) on a cluster": -1.35, "HSE06-D3(BJ)": -1.37, "rev-vdW-DF2": -1.34, "RPBE": -0.9, "ωB97M-V": -1.34}, "agreement": "The slab's 4 methods with dispersion agree on the sign, and span 0.13 eV, or 9% of r²SCAN+rVV10's value. RPBE, without dispersion, has the same sign as r²SCAN+rVV10.", "zero_point_term_to_add_eV": {"r²SCAN+rVV10": 0.18}}, {"quantity": "desorption energy of what leaves", "definition": "The energy of the products apart less that of the path's end. It includes the surface's relaxation afterwards, and no barrier to it was searched for.", "eV": {"r²SCAN+rVV10": 1.13, "CCSD(T) on a cluster": 1.02, "HSE06-D3(BJ)": 1.06, "rev-vdW-DF2": 1.04, "RPBE": 0.47, "ωB97M-V": 1.03}, "agreement": "The slab's 4 methods with dispersion agree on the sign, and span 0.10 eV, or 9% of r²SCAN+rVV10's value. RPBE, without dispersion, has the same sign as r²SCAN+rVV10.", "zero_point_term_to_add_eV": {"r²SCAN+rVV10": -0.17}}], "rate_constants": {"about": "log₁₀ of rates in s⁻¹ over one saddle at one site, by harmonic transition-state theory. Each takes its method's energies, and r²SCAN+rVV10's quantum vibrations of the atoms that the zero-point terms cover, with those under 50 cm⁻¹ raised to that. The spread is that of the methods with dispersion. It isn't the whole error, since tunnelling, other paths, anharmonic motion and the other atoms' entropy are left out. None is given where a barrier is too low for the theory, or from a molecule that the method binds by under 3kT. They haven't been checked against measurements, and aren't rates of growth or etching.", "tables": [{"of": "From the adsorbed complex over saddle 1. The molecule can desorb instead, so this doesn't rank gases by how readily they react. The products lie above this saddle, so the whole step can be far slower.", "rates": [{"celsius": 25, "log10_per_second": {"r²SCAN+rVV10": -3.2, "CCSD(T) on a cluster": -5.5, "HSE06-D3(BJ)": -5.1, "rev-vdW-DF2": -2.9, "RPBE": -6.1, "ωB97M-V": -4.3}, "spread_in_decades": 2.6}, {"celsius": 250, "log10_per_second": {"r²SCAN+rVV10": 3.2, "CCSD(T) on a cluster": 1.8, "HSE06-D3(BJ)": 2.1, "rev-vdW-DF2": 3.3, "RPBE": 1.5, "ωB97M-V": 2.6}, "spread_in_decades": 1.5}, {"celsius": 600, "log10_per_second": {"r²SCAN+rVV10": 6.5, "CCSD(T) on a cluster": 5.7, "HSE06-D3(BJ)": 5.9, "rev-vdW-DF2": 6.6, "RPBE": 5.5, "ωB97M-V": 6.1}, "spread_in_decades": 0.9}]}, {"of": "Backwards from the path's end over saddle 1. The molecule can desorb instead, so this doesn't rank gases by how readily they react.", "rates": [{"celsius": 25, "log10_per_second": {"r²SCAN+rVV10": -3.4, "CCSD(T) on a cluster": -6.7, "HSE06-D3(BJ)": -5.3, "rev-vdW-DF2": -3.0, "RPBE": -10.0, "ωB97M-V": -4.6}, "spread_in_decades": 3.7}, {"celsius": 250, "log10_per_second": {"r²SCAN+rVV10": 2.7, "CCSD(T) on a cluster": 0.8, "HSE06-D3(BJ)": 1.6, "rev-vdW-DF2": 2.9, "RPBE": -1.1, "ωB97M-V": 1.9}, "spread_in_decades": 2.1}, {"celsius": 600, "log10_per_second": {"r²SCAN+rVV10": 5.8, "CCSD(T) on a cluster": 4.7, "HSE06-D3(BJ)": 5.1, "rev-vdW-DF2": 5.9, "RPBE": 3.5, "ωB97M-V": 5.3}, "spread_in_decades": 1.2}]}]}, "notes": ["Where two minima follow each other on the path, the saddle between them wasn't located. They can differ in conformation or in bonding.", "A separate search over sites and conformers found no product of this equation alone that lies more than 0.05 eV below this path's."], "states": {"about": "All of these are r²SCAN+rVV10's, unless a key names another method. An atom's number is its place in the cell, and a bonded neighbour is any atom within about 1.3 times the sum of the covalent radii, which at a saddle can be a mere contact. Energies count from the surface before the step, with any arriving gas far away. An imaginary wavenumber is from DFT's curvature along a direction that the optimiser's model gave, so its size is a lower limit. Stiff vibrations are the harmonic ones above 1300 cm⁻¹, of the atoms around the reacting bonds alone. A slab's gap and edges are those of the whole thin slab at its k-points, surface states and underside included, so they aren't the material's own. Where a molecule has no bound empty level, its LUMO is a state of its box. The dipole is the whole cell's, and is positive where its positive end is on top.", "in_order": [{"state": "the surface before the step", "is": "a minimum", "lengths_Å": {"Si81–O105": 1.63}, "stiff_vibrations_per_cm": [3803], "bonded_neighbours_Å": {"Si81": "O85 1.62, O78 1.62, O57 1.62, O105 1.63", "O105": "H109 0.96, Si81 1.63"}, "bader_charges_e": {"Si81": 3.35, "O105": -1.45}, "gap_eV": {"r²SCAN+rVV10": 6.72, "HSE06-D3(BJ)": 7.77}, "band_edges_from_the_vacuum_eV": {"r²SCAN+rVV10": {"highest_filled": -8.31, "lowest_empty": -1.59}, "HSE06-D3(BJ)": {"highest_filled": -9.17, "lowest_empty": -1.4}}, "dipole_e_Å": -0.08}, {"state": "the first arriving gas", "is": "a molecule of HF", "lengths_Å": {"F113–H114": 0.92}, "stiff_vibrations_per_cm": [4095], "bonded_neighbours_Å": {"F113": "H114 0.92", "H114": "F113 0.92"}, "bader_charges_e": {"F113": -0.72, "H114": 0.72}, "homo_lumo_gap_eV": {"r²SCAN+rVV10": 9.73, "HSE06-D3(BJ)": 10.74}}, {"state": "the second arriving gas", "is": "a molecule of CH₄O", "lengths_Å": {"O116–H120": 0.96}, "stiff_vibrations_per_cm": [1376, 1476, 1495, 1508, 2987, 3036, 3113, 3831], "bonded_neighbours_Å": {"O116": "H120 0.96, C115 1.42", "H120": "O116 0.96"}, "bader_charges_e": {"O116": -1.11, "H120": 0.56}, "homo_lumo_gap_eV": {"r²SCAN+rVV10": 6.43, "HSE06-D3(BJ)": 7.07}}, {"state": "the adsorbed complex", "is": "a minimum off the path, the lowest that was found with the gas whole, which may lie at another site", "energy_eV": -1.46, "lengths_Å": {"O116–H114": 1.38, "F113–H114": 1.02, "O116–H120": 0.98, "F113–H104": 1.74, "H120–O105": 1.88}, "bonded_neighbours_Å": {"H104": "O100 0.98", "O105": "H109 0.96, Si81 1.63", "F113": "H114 1.02", "H114": "F113 1.02", "O116": "H120 0.98, C115 1.44", "H120": "O116 0.98"}, "bader_charges_e": {"H104": 0.66, "O105": -1.45, "F113": -0.79, "H114": 0.72, "O116": -1.16, "H120": 0.63, "sum over the atoms from the gas": 0.0}, "gap_eV": {"r²SCAN+rVV10": 6.52, "HSE06-D3(BJ)": 7.59}, "dipole_e_Å": 0.09}, {"state": "the path's start", "is": "a minimum", "energy_eV": -1.35, "lengths_Å": {"Si81–F113": 4.91, "O116–H114": 1.4, "O105–H120": 1.83, "F113–H114": 1.01, "O116–H120": 0.98, "Si81–O105": 1.63}}, {"state": "saddle 1", "is": "a saddle", "energy_eV": -0.56, "lengths_Å": {"Si81–F113": 1.85, "O116–H114": 1.07, "O105–H120": 1.47, "F113–H114": 1.34, "O116–H120": 1.05, "Si81–O105": 1.71}, "angles_deg": {"H114–F113–Si81": 108, "O105–Si81–F113": 82, "F113–H114–O116": 154, "H120–O116–H114": 90, "O116–H120–O105": 150, "Si81–O105–H120": 111}, "imaginary_wavenumber_per_cm": 153, "bonded_neighbours_Å": {"Si81": "O78 1.63, O85 1.64, O105 1.71, O57 1.71, F113 1.85", "O105": "H109 0.97, Si81 1.71", "F113": "Si81 1.85", "H114": "O116 1.07", "O116": "H120 1.05, H114 1.07, C115 1.46", "H120": "O116 1.05"}, "bader_charges_e": {"Si81": 3.37, "O105": -1.43, "F113": -0.82, "H114": 0.68, "O116": -1.17, "H120": 0.66}, "gap_eV": {"r²SCAN+rVV10": 6.23, "HSE06-D3(BJ)": 7.21}, "dipole_e_Å": 0.5}, {"state": "intermediate 1", "is": "a minimum", "energy_eV": -0.75, "lengths_Å": {"Si81–F113": 1.69, "O116–H114": 0.97, "O105–H120": 1.03, "F113–H114": 1.95, "O116–H120": 1.51, "Si81–O105": 1.81}}, {"state": "intermediate 2", "is": "a minimum", "energy_eV": -0.73, "lengths_Å": {"Si81–F113": 1.69, "O116–H114": 0.97, "O105–H120": 1.04, "F113–H114": 1.98, "O116–H120": 1.5, "Si81–O105": 1.82}}, {"state": "saddle 2", "is": "a saddle", "energy_eV": -0.66, "lengths_Å": {"Si81–F113": 1.64, "O116–H114": 0.97, "O105–H120": 1.01, "F113–H114": 2.07, "O116–H120": 1.63, "Si81–O105": 2.08}, "angles_deg": {"H114–F113–Si81": 134, "O105–Si81–F113": 75, "F113–H114–O116": 121, "H120–O116–H114": 93, "O116–H120–O105": 171, "Si81–O105–H120": 110}, "imaginary_wavenumber_per_cm": 68, "bonded_neighbours_Å": {"Si81": "O78 1.63, O85 1.64, O57 1.67, O105 2.08, F113 1.64", "O105": "H109 0.98, H120 1.01, Si81 2.08", "F113": "Si81 1.64", "H114": "O116 0.97", "O116": "H114 0.97, C115 1.43", "H120": "O105 1.01"}, "bader_charges_e": {"Si81": 3.37, "O105": -1.3, "F113": -0.87, "H114": 0.6, "O116": -1.13, "H120": 0.65}, "gap_eV": {"r²SCAN+rVV10": 6.42, "HSE06-D3(BJ)": 7.49}, "dipole_e_Å": 0.23}, {"state": "the path's end", "is": "a minimum", "energy_eV": -1.47, "lengths_Å": {"Si81–F113": 1.58, "O116–H114": 0.96, "O105–H120": 0.98, "F113–H114": 2.26, "O116–H120": 1.8, "Si81–O105": 4.31}, "bonded_neighbours_Å": {"Si81": "F113 1.58, O85 1.61, O78 1.61, O57 1.61", "O105": "H109 0.97, H120 0.98", "F113": "Si81 1.58", "H114": "O116 0.96", "O116": "H114 0.96, C115 1.43", "H120": "O105 0.98"}, "bader_charges_e": {"Si81": 3.37, "O105": -1.22, "F113": -0.87, "H114": 0.58, "O116": -1.12, "H120": 0.63}, "gap_eV": {"r²SCAN+rVV10": 5.74, "HSE06-D3(BJ)": 6.86}, "dipole_e_Å": -0.12}, {"state": "the surface after the step", "is": "a minimum", "lengths_Å": {"Si81–F113": 1.57}, "bonded_neighbours_Å": {"Si81": "F113 1.57, O85 1.61, O57 1.61, O78 1.61", "F113": "Si81 1.57"}, "bader_charges_e": {"Si81": 3.37, "F113": -0.86}, "gap_eV": {"r²SCAN+rVV10": 6.7, "HSE06-D3(BJ)": 7.77}, "band_edges_from_the_vacuum_eV": {"r²SCAN+rVV10": {"highest_filled": -8.22, "lowest_empty": -1.52}, "HSE06-D3(BJ)": {"highest_filled": -9.13, "lowest_empty": -1.36}}, "dipole_e_Å": -0.06}, {"state": "the first leaving gas", "is": "a molecule of CH₄O", "lengths_Å": {"O116–H114": 0.96}, "stiff_vibrations_per_cm": [1377, 1476, 1494, 1507, 2986, 3036, 3114, 3831], "bonded_neighbours_Å": {"H114": "O116 0.96", "O116": "H114 0.96, C115 1.42"}, "bader_charges_e": {"H114": 0.56, "O116": -1.11}, "homo_lumo_gap_eV": {"r²SCAN+rVV10": 6.41, "HSE06-D3(BJ)": 7.06}}, {"state": "the second leaving gas", "is": "a molecule of H₂O", "lengths_Å": {"O105–H120": 0.96}, "stiff_vibrations_per_cm": [1641, 3811, 3913], "bonded_neighbours_Å": {"O105": "H109 0.96, H120 0.96", "H120": "O105 0.96"}, "bader_charges_e": {"O105": -1.14, "H120": 0.57}, "homo_lumo_gap_eV": {"r²SCAN+rVV10": 7.22, "HSE06-D3(BJ)": 7.97}}]}, "structures": {"about": "Positions in Å of the reacting groups and the atoms that hold them, with the vacuum along +z. The minima and saddles are r²SCAN+rVV10's. The slab is periodic in its plane, so two bonded atoms may be printed a cell apart.", "the path's start": "O57 5.24 11.11 11.67; O78 3.72 13.12 12.39; Si81 5.06 12.30 12.76; O85 6.32 13.30 12.82; O105 4.93 11.73 14.29; H109 4.27 11.06 14.45; F113 2.46 14.56 16.25; H114 3.42 14.26 16.18; C115 5.47 15.02 15.45; O116 4.77 13.91 16.04; H117 6.52 14.75 15.30; H118 5.02 15.30 14.50; H119 5.40 15.85 16.14; H120 4.88 13.12 15.49", "saddle 1": "O57 5.21 11.15 11.70; O78 3.66 12.97 12.45; Si81 5.03 12.27 13.00; O85 6.45 13.07 12.79; O105 5.00 11.04 14.18; H109 5.03 10.11 13.88; F113 4.81 13.34 14.48; H114 5.66 12.92 15.42; C115 7.63 12.23 15.72; O116 6.20 12.17 15.97; H117 8.10 11.44 16.31; H118 7.83 12.10 14.66; H119 7.98 13.21 16.05; H120 5.77 11.43 15.37", "saddle 2": "O57 5.29 11.06 11.87; O78 3.69 13.01 12.47; Si81 5.03 12.25 13.01; O85 6.38 13.15 12.74; O105 4.10 10.69 14.01; H109 4.25 9.78 13.69; F113 5.04 12.70 14.58; H114 5.26 11.68 16.38; C115 6.38 10.07 16.30; O116 5.11 10.73 16.43; H117 6.19 9.01 16.40; H118 6.84 10.28 15.33; H119 7.06 10.39 17.09; H120 4.40 10.68 14.97", "the path's end": "O57 5.27 11.15 11.68; O78 3.71 13.12 12.40; Si81 5.08 12.34 12.74; O85 6.33 13.35 12.81; O105 2.89 9.69 15.34; H109 3.43 9.14 14.76; F113 4.94 11.74 14.19; H114 5.07 11.61 16.44; C115 6.11 9.98 16.60; O116 4.95 10.76 16.86; H117 5.87 8.95 16.86; H118 6.40 10.03 15.55; H119 6.96 10.31 17.21; H120 3.54 10.10 15.95"}, "run_times": ["search for the step's paths with the learned potential PET-MAD and D3(BJ) (120 atoms): 4,578 s on 16 vCPUs (AMD EPYC).", "starts for a second search with the learned potential PET-MAD and D3(BJ) (120 atoms): 442 s on 8 vCPUs (AMD EPYC).", "searches for saddles and their ends with a learned potential, and not DFT (120 atoms): 112 s on one shared H100.", "single points on a second search's paths with the learned potential PET-MAD and D3(BJ) (120 atoms): 306 s on 4 vCPUs (AMD EPYC).", "r²SCAN+rVV10 relaxation, with the learned potential PET-MAD choosing the steps, 13 runs (111 to 120 atoms): 48 to 289 s each on 16 vCPUs (AMD EPYC, Intel Xeon).", "r²SCAN+rVV10 single point, with a search for lower electronic states, 19 runs (111 to 120 atoms): 46 to 188 s each on 16 vCPUs (AMD EPYC, Intel Xeon).", "r²SCAN+rVV10 relaxation of a molecule in the DFT code, with the learned potential PET-MAD choosing the steps, 5 runs (2 to 6 atoms): 11 to 38 s each on 8 vCPUs (AMD EPYC).", "r²SCAN+rVV10 single point of a molecule in the DFT code, with a search for lower electronic states, 5 runs (2 to 6 atoms): 15 to 35 s each on 8 vCPUs (AMD EPYC).", "r²SCAN+rVV10 search for saddles and their ends in the DFT code, with the learned potential PET-MAD choosing the steps (120 atoms): 2,716 s on 16 vCPUs (AMD EPYC).", "search for the lowest product with the learned potential PET-MAD and D3(BJ), 2 runs (114 to 120 atoms): 264 to 287 s each on 16 vCPUs (AMD EPYC, Intel Xeon).", "first guesses at the step's saddles with the learned potential PET-MAD and D3(BJ) (114 atoms): 340 s on 16 vCPUs (Intel Xeon).", "relaxations with a learned potential, and not DFT (111 atoms): 23 s on one shared H100.", "checks of the proposed structures with the learned potential PET-MAD and D3(BJ) (114 atoms): 29 s on 8 vCPUs (AMD EPYC).", "rev-vdW-DF2 single point of a molecule in the DFT code, with a search for lower electronic states, 4 runs (2 to 6 atoms): 9 to 17 s each on 8 vCPUs (AMD EPYC).", "RPBE single point of a molecule in the DFT code, with a search for lower electronic states, 4 runs (2 to 6 atoms): 6 to 9 s each on 8 vCPUs (AMD EPYC).", "HSE06-D3(BJ) single point of a molecule in the DFT code, with a search for lower electronic states, 4 runs (2 to 6 atoms): 11 to 15 s each on 8 vCPUs (AMD EPYC).", "ωB97M-V single point of a molecule in the DFT code, with a search for lower electronic states, 4 runs (2 to 6 atoms): 30 to 49 s each on 8 vCPUs (AMD EPYC).", "rev-vdW-DF2 single point, with a search for lower electronic states (112 atoms): 29 s on 16 vCPUs (AMD EPYC).", "RPBE single point, with a search for lower electronic states (112 atoms): 27 s on 16 vCPUs (AMD EPYC).", "HSE06-D3(BJ) single point, with a search for lower electronic states (112 atoms): 16 s on one H200.", "ωB97M-V single point, with a search for lower electronic states (112 atoms): 26 s on one H200.", "rev-vdW-DF2 single points on 5 structures in the DFT code, with a search for lower electronic states (120 atoms): 477 s on 16 vCPUs (Intel Xeon).", "RPBE single points on 5 structures in the DFT code, with a search for lower electronic states (120 atoms): 212 s on 16 vCPUs (AMD EPYC).", "HSE06-D3(BJ) single points on 5 structures in the DFT code, with a search for lower electronic states (120 atoms): 60 s on one H200.", "ωB97M-V single points on 5 structures in the DFT code, with a search for lower electronic states (120 atoms): 140 s on one H200.", "r²SCAN+rVV10 force constants by finite differences in the DFT code, 6 runs (111 to 120 atoms): 216 to 1,261 s each on 16 vCPUs (AMD EPYC, Intel Xeon).", "r²SCAN+rVV10 force constants by finite differences in the DFT code, 4 runs (2 to 6 atoms): 25 to 81 s each on 8 vCPUs (AMD EPYC).", "search for adsorbed complexes with the learned potential PET-MAD and D3(BJ), 2 runs (120 atoms): 910 to 1,021 s each on 16 vCPUs (AMD EPYC, Intel Xeon).", "single points of a molecule or a capped cluster in HSE06-D3(BJ), ωB97M-V, r²SCAN+rVV10, in a triple-zeta basis, in the DFT code, 10 runs (2 to 17 atoms): 3 to 12 s each on 8 vCPUs (AMD EPYC).", "CCSD(T) of a molecule or a capped cluster in a triple-zeta basis, with MP2 in a quadruple-zeta one, in the DFT code, 6 runs (2 to 9 atoms): 4 to 24 s each on 8 vCPUs (AMD EPYC).", "CCSD(T) of a molecule or a capped cluster in a triple-zeta basis, with MP2 in a quadruple-zeta one, in the DFT code, 4 runs (17 atoms): 53 to 59 s each on 16 vCPUs (AMD EPYC)."]}